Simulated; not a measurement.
{"title": "On FeF₃(01-12) at its fivefold site, one Fe atom takes 2 hfac in exchange for the surface's halide", "sort": "ligand exchange", "process": "A model of a step in thermal atomic layer etching. Materials and reagents are varied systematically, so this pair needn't be a known or workable etch.", "surface": "FeF₃(01-12) at its fivefold site. The reacting atom is one of the top Fe atoms, chosen for its low coordination. It starts with 5 F as neighbours, of which no F is terminal.", "notation": "Each energy is that of its equation's right side less the left, so it's negative where energy is released. What isn't in square brackets is a gas. hfac is hexafluoroacetylacetonate.", "series": [{"series": "On fluorides and fluorinated surfaces, a metal atom takes 2 hfac in exchange for the surface's halide", "what_changes": "the surface", "here": "FeF₃(01-12) at its fivefold site"}, {"series": "On the fivefold site of the (01-12) face of a trifluoride of corner-sharing octahedra, a metal atom takes 2 hfac in exchange for the surface's halide", "what_changes": "the compound", "here": "FeF₃"}, {"series": "On FeF₃(01-12) at its fivefold site, one Fe atom takes 2 of an anionic ligand in exchange for the surface's halide", "what_changes": "the ligand", "here": "hfac"}, {"series": "On FeF₃(01-12) at its fivefold site, one Fe atom takes one hfac after another", "what_changes": "their number", "here": 2}], "method": {"slab": "The slab was cut from the crystal, at r²SCAN+rVV10's lattice, as a stoichiometric and nonpolar one whose ending the learned potential PET-MAD chose. Both its sides were relaxed in r²SCAN+rVV10 before its lowest atoms were held. Its ions start in high spin, in an antiferromagnetic order. The searches for lower electronic states keep that order, and no Hubbard U is used. For this record DFT relaxed all but the 35 held atoms of the slab's 120 (Fe₃₀F₉₀), in a periodic cell of 11.30 by 11.76 Å at 87° (1.33 nm²) that is 30 Å high.", "dft": "Plane-wave PAW DFT in our DFT code, with a cutoff of 570 eV (around which the plane waves fade out), the Γ point alone, Gaussian smearing of 0.02 eV and a dipole correction. Each gas is one molecule in a box, at the same cutoff. Structures were converged on r²SCAN+rVV10's own forces, to 0.03 eV/Å unless a doubt says otherwise, by our optimiser, in which a learned potential only chooses the next point. Each energy is then a single point with a search for lower electronic states, magnetic ones included. The values in HSE06-D3(BJ), rev-vdW-DF2, RPBE and ωB97M-V are such single points on r²SCAN+rVV10's structures, and not those methods' own minima or saddles. RPBE has no dispersion term, so can put a state that dispersion binds, as it does a large adsorbed molecule, far too high.", "search": "Each changed surface was searched with the potential PET-MAD-S 1.6, learned from r²SCAN without spin, with D3(BJ) added, in 144 to 528 relaxations from random starts, short hot dynamics, ligands placed anew and hops of anions. That potential was shown Ga in place of Fe. The lowest forms were then annealed and ranked again by a second learned potential, for further starts. Only forms in which every ligand is whole and bonded to the reacting atom, and no other metal atom has moved by over 1.6 Å, were counted. Those counts include a deeper search, from new starts and with more moves of anions, for the surface with 2 hfac on its Fe atom and 2 F fewer and the surface without its Fe atom and 3 F. For the surface without its Fe atom and 3 F, with its other metal atoms free to change sites, DFT also relaxed a form that was found from another start. The vacancy was also searched without the limit on moves. More starts were then made from these states' forms and their relatives' (with other ligands, or more or fewer, on this slab or a like one), and most were first relaxed and ranked with a second learned potential. Such a start led DFT to the given form of [the surface with 2 hfac on its Fe atom and 2 F fewer]. This record's counts and times leave out that ranking, and the starts that weren't kept. Molecules' shapes and spins were searched with the learned potential OrbMol-v2. DFT relaxed the lowest one or few of each, and its own lowest is given. A lower form may exist.", "crystal": "The bulk crystal is FeF₃ in the space group R-3c, relaxed in r²SCAN+rVV10, with a 5×5×5 mesh of k-points. It starts as an antiferromagnet, and its largest moment in μB ends at 4.3 in HSE06-D3(BJ), 4.0 in RPBE, 4.0 in rev-vdW-DF2, 4.2 in r²SCAN+rVV10 and 4.3 in ωB97M-V."}, "known_errors": ["This sort missed our check against the temperatures at which chlorosilanes and TiCl₄ begin to etch fluoride powders, which tests only an order. Over 17 cases, the energy of an atom's whole removal from one flat face in r²SCAN+rVV10 put 28 of 38 like pairs (74%) in the measured order, where the mark was 75% and chance gives 50%. Those cases rest on seven slabs, and no other ligand or sort of surface was tested.", "A search with twice the effort and another seed led DFT to a form of one of the changed surfaces over 0.1 eV lower in 11 of 46 repeated cases (by up to 1.33 eV). Those repeats were made without any deeper search. On halides, slabs with 1.5 to 2.1 times the atoms changed 12 cases' energies by 0.076 eV on average (2.1% of their mean size), and by at most 0.22. VASP, on the same structures and where it found the same total moments, changed 26 cases' energies by 0.035 eV on average (1.3% of their mean size), and by at most 0.18. A finer k-mesh changed 24 cases' energies by 0.007 eV on average (0.2% of their mean size), and by at most 0.08.", "With two or more ligands on the atom, one search alone can miss a far lower form. ", "Molecules and crystals passed our check of the changes between like cases, against measured or tabulated enthalpies, which include the vibrations that these energies lack. r²SCAN+rVV10's mean errors, with their shares of the enthalpies' mean size, were 0.17 eV (5%) for 19 sublimations of halides, 0.10 eV (9%) for 13 gaseous dimers and adducts, 0.31 eV (33%) for 9 gas reactions that each exchange two to four F for Cl (half of it from InF₃ alone) and 0.33 eV (35%) for 4 reactions that form gaseous acetylacetonates. In the first two groups its values mostly lie above the enthalpies. On r²SCAN+rVV10's structures the four shares were 4, 8, 50 and 52% in HSE06-D3(BJ); 11, 10, 39 and 46% in rev-vdW-DF2; 43, 42, 41 and 53% in RPBE; 4, 5, 35 and 24% in ωB97M-V.", "Energies are electronic ones, extrapolated to no smearing, with no zero-point, thermal or entropy terms and no spin–orbit coupling. They hold for this slab and coverage, and the slab's size wasn't varied for this case.", "These are differences between minima. No barrier was calculated, nor any decomposition of the ligands, and each gas is the one written molecule, though some would condense or form larger ones."], "values": [{"quantity": "energy to take up the last ligand from its acid", "definition": "[the surface with 1 hfac on its Fe atom and 1 F fewer] + Hhfac → [the surface with 2 hfac on its Fe atom and 2 F fewer] + HF", "eV": {"r²SCAN+rVV10": 0.46, "HSE06-D3(BJ)": 0.79, "rev-vdW-DF2": 0.64, "RPBE": 1.91, "ωB97M-V": 0.47}, "agreement": "The 4 methods with dispersion agree on the sign, and span 0.33 eV, or 72% of r²SCAN+rVV10's value. RPBE, without dispersion, has the same sign as r²SCAN+rVV10."}, {"quantity": "energy for the atom to leave with its ligands", "definition": "[the surface with 2 hfac on its Fe atom and 2 F fewer] → [the surface without its Fe atom and 3 F] + FeF(hfac)₂", "eV": {"r²SCAN+rVV10": 4.13, "HSE06-D3(BJ)": 2.85, "rev-vdW-DF2": 2.78, "ωB97M-V": 4.09}}, {"quantity": "energy for the atom to leave as its plain halide", "definition": "[the starting surface] → [the surface without its Fe atom and 3 F] + FeF₃", "eV": {"r²SCAN+rVV10": 4.95, "HSE06-D3(BJ)": 4.42, "rev-vdW-DF2": 3.95, "RPBE": 2.6, "ωB97M-V": 4.93}, "agreement": "The 4 methods with dispersion agree on the sign, and span 1.00 eV, or 20% of r²SCAN+rVV10's value. RPBE, without dispersion, has the same sign as r²SCAN+rVV10."}, {"quantity": "energy of the whole removal from this site", "definition": "[the starting surface] + 2 Hhfac → [the surface without its Fe atom and 3 F] + FeF(hfac)₂ + 2 HF", "eV": {"r²SCAN+rVV10": 3.66, "HSE06-D3(BJ)": 3.2, "rev-vdW-DF2": 2.91, "RPBE": 1.96, "ωB97M-V": 3.66}, "agreement": "The 4 methods with dispersion agree on the sign, and span 0.75 eV, or 20% of r²SCAN+rVV10's value. RPBE, without dispersion, has the same sign as r²SCAN+rVV10."}, {"quantity": "energy of the vacancy's healing", "definition": "[the surface without its Fe atom and 3 F] → [the surface without its Fe atom and 3 F, with its other metal atoms free to change sites]", "eV": {"r²SCAN+rVV10": -0.5, "HSE06-D3(BJ)": -0.43, "rev-vdW-DF2": -0.14, "RPBE": -0.06, "ωB97M-V": -0.69}, "agreement": "The 4 methods with dispersion agree on the sign, and span 0.55 eV, or 110% of r²SCAN+rVV10's value. RPBE, without dispersion, has the same sign as r²SCAN+rVV10."}, {"quantity": "energy of the whole removal from the bulk crystal", "definition": "[one Fe atom's share of the bulk crystal] + 2 Hhfac → FeF(hfac)₂ + 2 HF", "eV": {"r²SCAN+rVV10": 1.72, "HSE06-D3(BJ)": 1.42, "rev-vdW-DF2": 1.27, "RPBE": 0.67, "ωB97M-V": 1.71}, "agreement": "The 4 methods with dispersion agree on the sign, and span 0.45 eV, or 26% of r²SCAN+rVV10's value. RPBE, without dispersion, has the same sign as r²SCAN+rVV10."}], "notes": ["In the search for the surface with 2 hfac on its Fe atom and 2 F fewer, the learned potential met a form 1.42 eV below the given one, in which a ligand was no longer bonded to the reacting atom, and which DFT didn't calculate. That form was passed over, so the state may be metastable.", "The energies of leaving and removal are to the vacancy at the atom's own site. Adding the energy of healing gives them once its neighbours have moved.", "HSE06-D3(BJ)'s values are less sure, since the program warned of the starting surface, the surface with 1 hfac on its Fe atom and 1 F fewer, the surface with 2 hfac on its Fe atom and 2 F fewer, the surface without its Fe atom and 3 F and the surface without its Fe atom and 3 F, with its other metal atoms free to change sites (dispersion reference change).", "D3's coefficients for Fe switch near these structures, by a step of about 0.12 eV for each such atom, so HSE06-D3(BJ)'s values, and any that build on them, are less sure."], "states": {"about": "All of these are r²SCAN+rVV10's, unless a key names another method. An atom's number is its place in the cell, and a bonded neighbour is any atom within about 1.3 times the sum of the covalent radii. Atoms' moments are Hirshfeld's. A slab's gap and edges are those of the whole thin slab at its k-points, surface states and underside included, so they aren't the material's own. Where a molecule has no bound empty level, its LUMO is a state of its box. The dipole is the whole cell's, and is positive where its positive end is on top. Numbers differ from state to state. Positions are those of the reacting atom, its ligands and their bonded neighbours, or of the atoms around a vacancy, with the vacuum along +z.", "each": [{"state": "the starting surface", "formula": "Fe₃₀F₉₀", "bonded_neighbours_Å": {"Fe23": "F95 1.85, F96 1.88, F100 1.89, F94 1.89, F97 1.89"}, "bonds_that_tie_it_to_the_surface_Å": {"Fe23": [1.85, 1.88, 1.89, 1.89, 1.89]}, "bader_charges_e": {"Fe23": 2.07}, "moments_muB": {"cell": 0.0, "Fe23": -4.18, "sizes on the other Fe": "4.14 to 4.19"}, "gap_eV": {"r²SCAN+rVV10": 2.09, "HSE06-D3(BJ)": 4.4}, "band_edges_from_the_vacuum_eV": {"r²SCAN+rVV10": {"highest_filled": -9.23, "lowest_empty": -7.14}, "HSE06-D3(BJ)": {"highest_filled": -10.86, "lowest_empty": -6.45}}, "dipole_e_Å": 0.0, "positions_Å": "Fe23 5.42 10.26 14.96; F94 7.09 11.12 14.83; F95 4.79 10.45 13.23; F96 3.95 9.32 15.68; F97 6.34 8.61 14.84; F100 4.75 11.85 15.72"}, {"state": "the surface with 1 hfac on its Fe atom and 1 F fewer", "formula": "Fe₃₀C₅HO₂F₉₅", "other_starts_relaxed_by_dft_lie_higher_by_eV": [0.0, 0.01, 0.18], "bonded_neighbours_Å": {"Fe23": "F96 1.91, F95 1.92, F99 1.92, F94 1.93, F93 1.95, O120 1.98"}, "bonds_that_tie_it_to_the_surface_Å": {"Fe23": [1.91, 1.92, 1.92, 1.93, 1.95]}, "ligands'_bonds_to_metal_atoms_Å": ["hfac: O120–Fe23 1.98, O132–Fe13 1.90"], "rise_from_its_starting_place_Å": 0.18, "bader_charges_e": {"Fe23": 2.08, "O120": -1.18, "O132": -1.19, "sum over the ligands": -0.54}, "moments_muB": {"cell": 0.0, "Fe23": -4.15, "sizes on the other Fe": "4.14 to 4.19"}, "gap_eV": {"r²SCAN+rVV10": 1.71, "HSE06-D3(BJ)": 2.9}, "dipole_e_Å": 0.64}, {"state": "the surface with 2 hfac on its Fe atom and 2 F fewer", "formula": "Fe₃₀C₁₀H₂O₄F₁₀₀", "other_starts_relaxed_by_dft_lie_higher_by_eV": [0.87, 0.95, 1.09, 1.15, 1.17], "bonded_neighbours_Å": {"Fe23": "F99 1.90, F94 1.91, F95 1.92, F96 1.93, O119 1.95, O133 2.28"}, "bonds_that_tie_it_to_the_surface_Å": {"Fe23": [1.9, 1.91, 1.92, 1.93]}, "ligands'_bonds_to_metal_atoms_Å": ["hfac: O119–Fe23 1.95, O131–Fe28 1.91", "hfac: O133–Fe23 2.28, O133–Fe29 2.04, O145–Fe30 1.96"], "rise_from_its_starting_place_Å": 0.31, "bader_charges_e": {"Fe23": 2.06, "O119": -1.22, "O131": -1.18, "O133": -1.23, "O145": -1.2, "sum over the ligands": -1.15}, "moments_muB": {"cell": 0.0, "Fe23": -4.15, "sizes on the other Fe": "4.13 to 4.20"}, "gap_eV": {"r²SCAN+rVV10": 1.62, "HSE06-D3(BJ)": 2.74}, "band_edges_from_the_vacuum_eV": {"r²SCAN+rVV10": {"highest_filled": -7.83, "lowest_empty": -6.21}, "HSE06-D3(BJ)": {"highest_filled": -8.39, "lowest_empty": -5.65}}, "dipole_e_Å": 0.76, "positions_Å": "Fe23 5.46 10.30 15.26; Fe28 6.46 6.74 15.42; Fe29 1.84 9.15 15.22; Fe30 1.17 12.61 15.04; F94 7.13 11.11 14.83; F95 4.86 10.36 13.43; F96 6.11 8.54 14.82; F99 4.65 11.98 15.62; O119 6.05 10.11 17.11; C120 6.79 10.09 18.12; C121 6.71 11.34 19.03; F122 6.31 12.41 18.37; F123 5.77 11.06 19.98; F124 7.85 11.58 19.67; C125 7.53 8.99 18.57; C126 7.30 7.70 18.11; C127 8.06 6.57 18.84; F128 9.37 6.85 18.90; F129 7.89 5.41 18.22; F130 7.60 6.46 20.10; O131 6.47 7.35 17.23; H132 8.20 9.13 19.41; O133 3.54 9.57 16.26; C134 3.40 9.67 17.55; C135 3.56 8.37 18.38; F136 2.46 8.15 19.10; F137 4.58 8.49 19.25; F138 3.78 7.31 17.62; C139 3.09 10.77 18.31; C140 2.46 11.96 17.88; C141 2.18 13.00 18.99; F142 3.30 13.30 19.66; F143 1.31 12.46 19.87; F144 1.64 14.11 18.50; O145 2.02 12.20 16.76; H146 3.18 10.65 19.38"}, {"state": "Hhfac", "formula": "C₅H₂O₂F₆", "bonded_neighbours_Å": {"H1": "O14 1.01"}, "bader_charges_e": {"H1": 0.65, "O14": -1.16}}, {"state": "HF", "formula": "HF", "bonded_neighbours_Å": {"H1": "F2 0.92"}, "bader_charges_e": {"H1": 0.72, "F2": -0.72}}, {"state": "the surface without its Fe atom and 3 F", "formula": "Fe₂₉F₈₇", "other_starts_relaxed_by_dft_lie_higher_by_eV": [0.0, 0.13, 0.16, 0.16], "bonded_neighbours_Å": {"F93": "Fe22 1.80", "F97": "Fe26 1.75", "F92": "Fe13 1.75", "Fe26": "F97 1.75, F104 1.88, F95 1.89, F103 1.94, F96 1.98", "Fe28": "F94 1.75, F68 1.89, F101 1.91, F85 1.93, F106 1.97", "Fe27": "F110 1.76, F100 1.96, F75 1.97, F60 2.00, F111 2.03, F71 2.11", "F94": "Fe28 1.75", "Fe13": "F92 1.75, F109 1.89, F67 1.93, F69 1.94, F77 1.96"}, "moments_muB": {"cell": 5.0, "sizes on the other Fe": "4.14 to 4.19"}, "gap_eV": {"r²SCAN+rVV10": 1.49, "HSE06-D3(BJ)": 3.69}, "dipole_e_Å": 0.44, "positions_Å": "Fe13 -2.15 11.47 15.41; Fe26 4.67 13.78 15.15; Fe27 6.14 6.64 15.28; Fe28 1.92 9.15 15.30; F92 -3.23 11.82 16.74; F93 4.73 10.49 13.12; F94 2.22 9.64 16.95; F97 4.28 12.87 16.60"}, {"state": "FeF(hfac)₂", "formula": "FeC₁₀H₂O₄F₁₃", "other_starts_relaxed_by_dft_lie_higher_by_eV": [0.0], "bonded_neighbours_Å": {"Fe1": "F2 1.77, O15 1.98, O17 1.98, O29 1.99, O3 1.99"}, "bader_charges_e": {"Fe1": 1.91, "F2": -0.64, "O3": -1.18, "O15": -1.18, "O17": -1.18, "O29": -1.18}, "moments_muB": {"molecule": 5.0, "Fe1": 4.09, "F2": 0.3, "O3": 0.12, "O15": 0.12}, "homo_lumo_gap_eV": {"r²SCAN+rVV10": 2.09, "HSE06-D3(BJ)": 3.63}, "positions_Å": "Fe1 10.49 9.69 9.89; F2 10.48 9.81 11.65; O3 12.23 8.85 9.44; C4 12.51 7.63 9.27; C5 14.01 7.36 9.15; F6 14.51 8.00 8.09; F7 14.65 7.80 10.24; F8 14.28 6.05 9.01; C9 11.60 6.58 9.19; C10 10.24 6.83 9.25; C11 9.24 5.67 9.11; F12 9.85 4.49 8.96; F13 8.45 5.61 10.18; F14 8.47 5.88 8.03; O15 9.68 7.95 9.41; H16 11.96 5.57 9.04; O17 11.32 11.36 9.20; C18 10.77 12.45 8.89; C19 11.77 13.58 8.61; F20 11.16 14.73 8.30; F21 12.53 13.79 9.68; F22 12.56 13.24 7.59; C23 9.40 12.69 8.76; C24 8.50 11.65 8.97; C25 6.99 11.91 8.78; F26 6.52 11.13 7.81; F27 6.73 13.18 8.46; F28 6.34 11.62 9.91; O29 8.76 10.47 9.30; H30 9.05 13.67 8.48"}, {"state": "FeF₃", "formula": "FeF₃", "other_starts_relaxed_by_dft_lie_higher_by_eV": [0.0], "bonded_neighbours_Å": {"Fe1": "F3 1.75, F4 1.75, F2 1.75"}, "bader_charges_e": {"Fe1": 1.92, "F4": -0.64}, "moments_muB": {"molecule": 5.0, "Fe1": 4.18, "F2": 0.27, "F3": 0.27, "F4": 0.27}}, {"state": "the surface without its Fe atom and 3 F, with its other metal atoms free to change sites", "formula": "Fe₂₉F₈₇", "other_starts_relaxed_by_dft_lie_higher_by_eV": [0.14, 0.26, 0.28, 0.29, 0.33, 0.39], "bonded_neighbours_Å": {"F93": "Fe28 1.97, Fe22 1.99", "Fe28": "F111 1.76, F85 1.95, F93 1.97, F94 2.02, F101 2.07, F108 2.11", "F94": "Fe27 1.92, Fe28 2.02", "F97": "Fe26 1.85, Fe29 2.14", "Fe26": "F104 1.85, F97 1.85, F96 1.92, F103 1.92, F95 1.93", "Fe27": "F110 1.91, F100 1.92, F94 1.92, F109 1.92, F75 1.97, F71 2.01", "Fe13": "F92 1.76, F66 1.95, F69 1.98, F67 2.00, F77 2.06, F68 2.13", "F92": "Fe13 1.76"}, "moments_muB": {"cell": 5.0, "sizes on the other Fe": "4.14 to 4.22"}, "gap_eV": {"r²SCAN+rVV10": 1.76, "HSE06-D3(BJ)": 3.96}, "dipole_e_Å": 0.37}]}, "run_times": ["r²SCAN+rVV10 relaxation in our DFT code, with the learned potential PET-MAD choosing the steps, 23 runs (116 to 146 atoms): 211 to 1,052 s each on 16 vCPUs (AMD EPYC, AMD EPYC 9755, Intel Xeon).", "r²SCAN+rVV10 single point in our DFT code, with a search for lower electronic states, 23 runs (116 to 146 atoms): 109 to 539 s each on 16 vCPUs (AMD EPYC, AMD EPYC 9755, Intel Xeon, Intel Xeon 6975P-C).", "search for low forms with the learned potential PET-MAD and D3(BJ), 7 runs (116 to 146 atoms): 1,897 to 3,876 s each on 16 vCPUs (AMD EPYC, Intel Xeon).", "search for low forms with the learned potential PET-MAD and D3(BJ) (120 atoms): 2,115 s on 32 vCPUs (AMD EPYC).", "rev-vdW-DF2 single point in our DFT code, with a search for lower electronic states, 5 runs (116 to 146 atoms): 68 to 404 s each on 16 vCPUs (AMD EPYC, AMD EPYC 9755, Intel Xeon).", "RPBE single point in our DFT code, with a search for lower electronic states, 5 runs (116 to 146 atoms): 71 to 282 s each on 16 vCPUs (AMD EPYC, AMD EPYC 9755, Intel Xeon).", "HSE06-D3(BJ) single point in our DFT code, with a search for lower electronic states, 2 runs (116 to 120 atoms): 20 to 29 s each on one H200.", "ωB97M-V single point in our DFT code, with a search for lower electronic states, 2 runs (116 to 120 atoms): 37 to 46 s each on one H200.", "anneals by molecular dynamics, and relaxations with a learned potential, and not DFT, 4 runs (116 to 146 atoms): 82 to 143 s each on one shared H100.", "HSE06-D3(BJ) single point in our DFT code, with a search for lower electronic states (133 atoms): 560 s on 16 vCPUs (Intel Xeon).", "ωB97M-V single point in our DFT code, with a search for lower electronic states (133 atoms): 1,654 s on 16 vCPUs (AMD EPYC).", "HSE06-D3(BJ) single point in our DFT code, with a search for lower electronic states, 2 runs (116 to 146 atoms): 18 to 22 s each on one H100.", "ωB97M-V single point in our DFT code, with a search for lower electronic states, 2 runs (116 to 146 atoms): 36 to 60 s each on one H100.", "search for a molecule's low forms with the learned potential OrbMol-v2, 4 runs (2 to 30 atoms): 16 to 872 s each on 8 vCPUs (AMD EPYC).", "r²SCAN+rVV10 relaxation of a molecule in our DFT code, with the learned potential OrbMol-v2 choosing the steps, 6 runs (2 to 30 atoms): 12 to 580 s each on 16 vCPUs (AMD EPYC, Intel Xeon).", "r²SCAN+rVV10 single point of a molecule in our DFT code, with a search for lower electronic states, 3 runs (15 to 30 atoms): 29 to 300 s each on 16 vCPUs (AMD EPYC, Intel Xeon, Intel Xeon 6975P-C).", "rev-vdW-DF2 single point of a molecule in our DFT code, with a search for lower electronic states, 2 runs (15 to 30 atoms): 20 to 95 s each on 16 vCPUs (AMD EPYC).", "RPBE single point of a molecule in our DFT code, with a search for lower electronic states, 2 runs (15 to 30 atoms): 13 to 77 s each on 16 vCPUs (AMD EPYC, Intel Xeon).", "HSE06-D3(BJ) single point of a molecule in our DFT code, with a search for lower electronic states, 2 runs (4 to 15 atoms): 14 to 19 s each on one H200.", "ωB97M-V single point of a molecule in our DFT code, with a search for lower electronic states, 2 runs (4 to 15 atoms): 18 to 22 s each on one H200.", "r²SCAN+rVV10 single point of a molecule in our DFT code, with a search for lower electronic states, 3 runs (2 to 4 atoms): 32 to 60 s each on 8 vCPUs (AMD EPYC).", "rev-vdW-DF2 single point of a molecule in our DFT code, with a search for lower electronic states, 2 runs (2 to 4 atoms): 18 to 31 s each on 8 vCPUs (AMD EPYC).", "RPBE single point of a molecule in our DFT code, with a search for lower electronic states, 2 runs (2 to 4 atoms): 9 to 19 s each on 8 vCPUs (AMD EPYC).", "HSE06-D3(BJ) single point of a molecule in our DFT code, with a search for lower electronic states (2 atoms): 19 s on 8 vCPUs (AMD EPYC).", "ωB97M-V single point of a molecule in our DFT code, with a search for lower electronic states (2 atoms): 66 s on 8 vCPUs (AMD EPYC).", "HSE06-D3(BJ) single point of a molecule in our DFT code, with a search for lower electronic states (30 atoms): 374 s on 16 vCPUs (AMD EPYC).", "a run of our DFT code that needed more memory (30 atoms): 276 s on 16 vCPUs (Intel Xeon).", "ωB97M-V single point of a molecule in our DFT code, with a search for lower electronic states (30 atoms): 39 s on one H100.", "r²SCAN+rVV10 single point of the bulk crystal in our DFT code, with a search for lower electronic states (8 atoms): 15 s on 16 vCPUs (AMD EPYC).", "rev-vdW-DF2 single point of the bulk crystal in our DFT code, with a search for lower electronic states (8 atoms): 7 s on 16 vCPUs (AMD EPYC).", "RPBE single point of the bulk crystal in our DFT code, with a search for lower electronic states (8 atoms): 6 s on 16 vCPUs (AMD EPYC).", "HSE06-D3(BJ) single point of the bulk crystal in our DFT code, with a search for lower electronic states (8 atoms): 17 s on one H200.", "ωB97M-V single point of the bulk crystal in our DFT code, with a search for lower electronic states (8 atoms): 22 s on one H200."]}